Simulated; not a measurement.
{"formula": "Sr3Cu2Zn4", "space_group": "C2/m", "property": "electric field gradients and quadrupole couplings", "method": {"name": "r²SCAN", "program": "dft", "known_error": "In our tests on 74 crystals, 83 quadrupole couplings of various elements lay typically 10% from the measured ones, and within 25% four times in five, though small ones can be far off."}, "notes": ["The gradients are for atoms at rest. Vzz is the tensor's principal value of largest size. A coupling is the size of eQVzz/h, for the isotope's tabulated quadrupole moment Q (Stone, IAEA, INDC(NDS)-0833, 2021). A site's number counts its element's sites in the structure's order."], "caution": "Some of these results are doubtful; see the notes after them.", "values": {"sites": {"Sr1": {"Vzz_1e21_V_per_m2": -3.37, "asymmetry": 0.69, "isotope": "87Sr", "quadrupole_coupling_size_MHz": 24.8, "highest_NQR_line_MHz": 3.97}, "Sr2": {"Vzz_1e21_V_per_m2": 2.83, "asymmetry": 0.56, "isotope": "87Sr", "quadrupole_coupling_size_MHz": 20.9, "highest_NQR_line_MHz": 3.39}, "Cu": {"Vzz_1e21_V_per_m2": 3.3, "asymmetry": 0.93, "Vzz_axis": "at 75° to its shortest bond (to Zn)", "isotope": "63Cu", "quadrupole_coupling_size_MHz": 17.6, "highest_NQR_line_MHz": 9.98}, "Zn1": {"Vzz_1e21_V_per_m2": 3.82, "asymmetry": 0.4, "isotope": "67Zn", "quadrupole_coupling_size_MHz": 11.3, "highest_NQR_line_MHz": 3.29}, "Zn2": {"Vzz_1e21_V_per_m2": 5.21, "asymmetry": 0.92, "isotope": "67Zn", "quadrupole_coupling_size_MHz": 15.4, "highest_NQR_line_MHz": 4.12}}}, "structure": {"cell": {"a": 11.407, "b": 4.233, "c": 9.491, "beta": 111.46}, "sites": [["Sr", "2a", 0, 0, 0], ["Sr", "4i", 0.3929, 0, 0.3098], ["Cu", "4i", 0.3273, 0, 0.703], ["Zn", "4i", 0.1623, 0, 0.4347], ["Zn", "4i", 0.272, 0, 0.9364]], "relaxed_in": "r²SCAN", "starting_structure": "a calculated one from the Alexandria database"}, "ground_state": {"method": "r²SCAN", "program": "dft", "energy_above_hull_meV_per_atom": 44, "magnetic_order": "none"}, "notes_on_the_results": {"notes": ["By Löwdin's projections, Cu's d orbitals hold 9.80 electrons, and dxy + dx²−y² − (dxz + dyz)/2 − dz² is −0.01, with z along the axis of Vzz. These counts move charge from anions to cations, so they compare only between sites with like neighbours, and to about 0.03 electron. A positive imbalance makes Vzz more positive, but uneven p orbitals, which aren't counted, often outweigh it.", "At Sr1, Sr2, Zn1 and Zn2, a coarser mesh of k-points may change the gradient by up to a quarter, or by 0.04 × 10²¹ V/m² where it is small.", "Where the asymmetry is near 1, Vzz's sign and axis say little.", "The remaining notes are on the crystal's structure and ground state.", "The crystal's relaxation moved far from the starting structure.", "Another structure of this formula, one from Alexandria in space group P-6m2, lies 15 meV per atom below the crystal."]}, "run_times": {"this_property": ["r²SCAN single point with electric field gradients, 2 runs (9 atoms): 28 s (1,920 k-points) and 31 s (972 k-points) on 16 vCPUs.", "r²SCAN single point (9 atoms, 480 k-points): 10 s on 16 vCPUs (AMD EPYC).", "Together these used 18 vCPU-minutes."]}}